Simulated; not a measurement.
{"material": "TiSe on 4H-SiC(000-1)", "family": "contacts to silicon carbide", "design": {"semiconductor": "4H-SiC", "face": "(000-1)", "contact": "TiSe"}, "name": "TiSe on 4H-SiC(000-1)", "semiconductor": "4H-SiC", "semiconductor_face": "(000-1)", "contact": "TiSe", "contact_structure": "relaxed from COD 1538229", "contact_space_group": "Pnma", "spin": "none, so any magnetic order is left out", "terminating_element": null, "segregated_element": null, "method": "Periodic cells of alternating semiconductor and contact, each with two interfaces and its own orientation of the contact, which takes the strain. The learned potential PET-MAD chose each cell's endings and arrangement. Our DFT code then relaxed all but the semiconductor's middle in r²SCAN (PAW, 480 eV). A barrier joins r²SCAN's Fermi level to the bulk's HSE06 band edges through the electrostatic potential in that middle, with spin–orbit coupling in the valence edge. It is the named face's, and the interface energy is the mean of that face's and the opposite one's. The interface energy is against the bulk semiconductor and the strained contact, whose strain energy is the learned potential's, at the chemical potentials given, which are in the middle of any range that is left free, and against the pure element for any added atoms. That with no reservoir has each cell at the potentials that favour it least, of those that the two crystals allow. A relaxation has settled once its forces are under 0.12 eV/Å and the next step promises under 0.03 eV, or once they are under 0.35 eV/Å and two steps have gained under 0.03 eV.", "check_against_measurements": {"summary": "This method failed its comparison with measurements on such contacts. Against 8 published barriers of cleanly laid or reacted contacts on bare 6H-SiC, it was 0.39 eV off (root mean square), and 0.18 eV too high on average. Seven more, on oxygen-covered 3C-SiC, were 0.71 eV too low. Over all 15, the difference between two contacts was 0.51 eV off, which is worse than the 0.41 eV of predicting none, and had the right sign in only 12 of 23 pairs that differ by 0.2 eV or more. Most compounds, and interface energies, are unchecked. The calculated gaps are 0.11 to 0.14 eV under the measured ones in Hara's thesis (Kyoto University). So these values are this method's, and aren't known to be a real contact's.", "properties": {}}, "notes": ["on this polar face the barrier is rough, as the potential's slope in the semiconductor's middle is followed in a straight line to the face", "every interface is clean and at 0 K; the search lets the outer 3 to 4 Å of each crystal mix, which for a reactive metal can take up most or all of the contact, as that may be only 11 Å thick", "the search is short and can miss the lowest arrangement, and the barriers have no image lowering or band bending", "the k-mesh is shifted to leave out the zone's centre, so states at a band's very edge aren't sampled; a negative barrier means that the Fermi level lies in the band, and its size is rough", "VASP supplied the band edges' small steps from the k-mesh to the true extrema, and the spin–orbit shift", "the search could add or remove outer atoms, so the element that meets the contact needn't be the one that usually ends this face"], "electron_barrier_eV": 1.55, "hole_barrier_eV": 1.59, "hse06_band_gap_eV": 3.14, "interface_energy_J_per_m2": 2.06, "interface_energy_with_no_reservoir_J_per_m2": 2.37, "values_are": "means over the cells", "cells_without_a_result": 0, "barrier_standard_error_eV": 0.19, "barrier_standard_error_is": "from the 0.27 eV by which such a contact's cells usually scatter", "chemical_potentials_against_the_elements_eV": {"Si": -0.36, "C": -0.36, "Ti": -1.27, "Se": -1.27}, "cells": [{"contact_face": "(100)", "contact_strains_percent": [2.1, -1.4], "area_angstrom2": 65.5, "formula": "C72Se24Si72Ti22", "electron_barrier_eV": 1.56, "hole_barrier_eV": 1.58, "interface_energy_J_per_m2": 1.91, "rough_electron_barrier_at_the_opposite_face_eV": 0.5, "k_mesh": [4, 4, 1], "largest_force_eV_per_angstrom": 0.114, "relaxation_settled": true, "thickest_mixed_layer_angstrom": 0.0, "contact_atoms": 46, "contact_atoms_over_3.6_angstrom_from_the_semiconductors": 28, "structure_from_the_learned_potential": {"lattice_angstrom": [[6.152, 0.0, 0.0], [0.0, 10.655, 0.0], [-1.521, -0.746, 35.728]], "species": ["Se", "Se", "Se", "Ti", "Ti", "Ti", "Ti", "Ti", "Ti", "Se", "Se", "Se", "Se", "Se", "Se", "Si", "Si", "Si", "Si", "Si", "Si", "Si", "Si", "C", "C", "C", "C", "C", "C", "C", "C", "Si", "Si", "Si", "Si", "Si", "Si", "Si", "Si", "C", "C", "C", "C", "C", "C", "C", "C", "Si", "Si", "Si", "Si", "Si", "Si", "Si", "Si", "C", "C", "C", "C", "C", "C", "C", "C", "Si", "Si", "Si", "Si", "Si", "Si", "Si", "Si", "C", "C", "C", "C", "C", "C", "C", "C", "Si", "Si", "Si", "Si", "Si", "Si", "Si", "Si", "C", "C", "C", "C", "C", "C", "C", "C", "Si", "Si", "Si", "Si", "Si", "Si", "Si", "Si", "C", "C", "C", "C", "C", "C", "C", "C", "Si", "Si", "Si", "Si", "Si", "Si", "Si", "Si", "C", "C", "C", "C", "C", "C", "C", "C", "Si", "Si", "Si", "Si", "Si", "Si", "Si", "Si", "C", "C", "C", "C", "C", "C", "C", "C", "Si", "Si", "Si", "Si", "Si", "Si", "Si", "Si", "C", "C", "C", "C", "C", "C", "C", "C", "Ti", "Ti", "Ti", "Ti", "Se", "Se", "Se", "Se", "Se", "Se", "Ti", "Ti", "Ti", "Ti", "Ti", "Ti", "Se", "Se", "Se", "Se", "Se", "Se", "Ti", "Ti", "Ti", "Ti", "Ti", "Ti", "Se", "Se", "Se"], "cartesian_positions_angstrom": [[3.594, 8.028, -15.663], [3.73, 4.418, -15.588], [3.747, 0.961, -15.581], [1.46, 0.74, -14.262], [1.446, 4.651, -14.253], [4.934, 6.365, -14.241], [4.953, 9.666, -14.224], [1.382, 8.015, -14.014], [4.623, 2.637, -13.288], [2.767, 9.947, -12.707], [2.773, 6.11, -12.706], [2.216, 2.686, -12.702], [5.767, 4.731, -12.583], [5.846, 0.614, -12.562], [5.461, 7.988, -12.524], [4.608, 2.658, -10.568], [1.524, 8.001, -10.454], [3.037, 5.396, -10.378], [3.057, 10.591, -10.372], [1.6, 2.678, -10.365], [6.126, 5.269, -10.306], [4.684, 8.006, -10.287], [6.123, 0.049, -10.288], [3.111, 3.603, -9.814], [1.555, 0.89, -9.806], [1.486, 6.227, -9.785], [3.093, 8.833, -9.775], [4.556, 0.899, -9.783], [4.608, 6.218, -9.78], [0.013, 3.49, -9.789], [0.037, 8.928, -9.723], [3.089, 3.573, -7.889], [4.591, 0.893, -7.871], [0.008, 3.528, -7.877], [1.52, 6.222, -7.864], [1.548, 0.894, -7.862], [3.08, 8.866, -7.855], [4.61, 6.213, -7.848], [0.015, 8.898, -7.831], [1.539, 4.44, -7.277], [3.071, 1.797, -7.268], [6.147, 1.76, -7.269], [4.628, 4.436, -7.269], [3.068, 7.094, -7.26], [4.61, 9.772, -7.258], [6.144, 7.114, -7.256], [1.557, 9.776, -7.252], [3.072, 7.1, -5.343], [4.612, 9.771, -5.344], [3.074, 1.785, -5.35], [4.618, 4.438, -5.35], [-0.002, 7.106, -5.34], [1.545, 9.772, -5.34], [-0.002, 1.773, -5.35], [1.538, 4.44, -5.356], [4.612, 6.214, -4.732], [0.002, 8.884, -4.731], [4.61, 0.892, -4.732], [0.002, 3.55, -4.735], [1.535, 6.214, -4.731], [3.077, 8.877, -4.728], [1.539, 0.892, -4.73], [3.077, 3.557, -4.733], [4.614, 6.215, -2.832], [0.0, 8.879, -2.832], [4.614, 0.888, -2.832], [0.0, 3.552, -2.832], [1.538, 6.215, -2.832], [3.076, 8.879, -2.832], [1.538, 0.888, -2.832], [3.076, 3.552, -2.832], [6.152, 5.327, -2.209], [1.538, 7.991, -2.209], [0.0, 0.0, -2.209], [1.538, 2.664, -2.209], [3.076, 5.327, -2.209], [4.614, 7.991, -2.209], [3.076, 10.655, -2.209], [4.614, 2.664, -2.209], [6.152, 5.327, -0.315], [1.538, 7.991, -0.315], [0.0, 0.0, -0.315], [1.538, 2.664, -0.315], [3.076, 5.327, -0.315], [4.614, 7.991, -0.315], [3.076, 10.655, -0.315], [4.614, 2.664, -0.315], [4.614, 6.215, 0.315], [0.0, 8.879, 0.315], [4.614, 0.888, 0.315], [0.0, 3.552, 0.315], [1.538, 6.215, 0.315], [3.076, 8.879, 0.315], [1.538, 0.888, 0.315], [3.076, 3.552, 0.315], [4.614, 6.215, 2.203], [0.0, 8.879, 2.203], [4.614, 0.888, 2.203], [0.0, 3.552, 2.203], [1.538, 6.215, 2.203], [3.076, 8.879, 2.203], [1.538, 0.888, 2.203], [3.076, 3.552, 2.203], [3.076, 7.103, 2.826], [4.614, 9.767, 2.826], [3.076, 1.776, 2.826], [4.614, 4.44, 2.826], [0.0, 7.103, 2.826], [1.538, 9.767, 2.826], [0.0, 1.776, 2.826], [1.538, 4.44, 2.826], [3.078, 7.1, 4.716], [4.617, 9.769, 4.72], [3.074, 1.771, 4.725], [4.617, 4.438, 4.727], [-0.001, 7.107, 4.722], [1.536, 9.768, 4.725], [-0.001, 1.779, 4.725], [1.534, 4.433, 4.718], [4.614, 6.22, 5.356], [-0.003, 8.884, 5.369], [4.617, 0.885, 5.358], [0.002, 3.551, 5.366], [1.538, 6.211, 5.338], [3.081, 8.875, 5.343], [1.53, 0.885, 5.361], [3.073, 3.548, 5.347], [1.527, 6.201, 7.214], [3.087, 8.871, 7.218], [3.072, 3.528, 7.23], [4.617, 0.892, 7.248], [4.626, 6.223, 7.245], [1.525, 0.889, 7.253], [6.146, 8.89, 7.265], [0.003, 3.551, 7.267], [1.547, 7.977, 7.808], [3.07, 10.645, 7.818], [3.076, 5.318, 7.83], [4.601, 2.662, 7.852], [0.0, 5.344, 7.871], [1.551, 2.649, 7.886], [4.615, 7.996, 7.894], [6.146, 0.006, 7.932], [1.583, 7.936, 9.669], [3.088, 0.002, 9.683], [3.09, 5.308, 9.685], [4.671, 2.724, 9.756], [6.141, 5.243, 9.8], [1.472, 2.696, 9.815], [4.577, 8.009, 9.816], [6.1, 0.045, 9.879], [6.146, 3.54, 10.328], [3.042, 8.907, 10.369], [0.067, 8.842, 10.4], [4.525, 0.937, 10.401], [1.559, 6.187, 10.426], [4.596, 6.227, 10.456], [3.083, 3.559, 10.466], [1.583, 0.855, 10.475], [1.708, 9.556, 11.772], [3.161, 1.82, 11.769], [0.141, 7.124, 11.816], [3.07, 5.458, 12.127], [5.216, 9.045, 13.341], [5.272, 1.927, 13.379], [5.292, 5.384, 13.442], [2.097, 7.373, 13.546], [2.139, 3.669, 13.712], [2.166, 0.261, 13.834], [3.418, 5.495, 15.118], [3.471, 9.06, 15.143], [3.528, 2.005, 15.174], [5.946, 0.162, 15.051], [5.921, 7.305, 15.065], [5.962, 3.613, 15.116], [1.103, 5.479, 16.523], [1.114, 9.061, 16.538], [1.126, 1.932, 16.597], [4.202, 3.748, 16.937], [4.151, 7.275, 16.888], [4.221, 0.167, 16.921], [0.408, 3.712, 18.354], [0.381, 7.265, 18.241], [0.414, 0.175, 18.36], [2.838, 5.478, 18.374], [2.865, 9.083, 18.366], [2.919, 1.94, 18.394], [5.254, 5.569, 19.75], [5.255, 8.976, 19.749], [5.212, 1.949, 19.833]]}, "structure_relaxed_in_r2scan": {"lattice_angstrom": [[6.152, 0.0, 0.0], [0.0, 10.655, 0.0], [-1.517, -0.724, 35.736]], "species": ["Se", "Se", "Se", "Ti", "Ti", "Ti", "Ti", "Ti", "Ti", "Se", "Se", "Se", "Se", "Se", "Se", "Si", "Si", "Si", "Si", "Si", "Si", "Si", "Si", "C", "C", "C", "C", "C", "C", "C", "C", "Si", "Si", "Si", "Si", "Si", "Si", "Si", "Si", "C", "C", "C", "C", "C", "C", "C", "C", "Si", "Si", "Si", "Si", "Si", "Si", "Si", "Si", "C", "C", "C", "C", "C", "C", "C", "C", "Si", "Si", "Si", "Si", "Si", "Si", "Si", "Si", "C", "C", "C", "C", "C", "C", "C", "C", "Si", "Si", "Si", "Si", "Si", "Si", "Si", "Si", "C", "C", "C", "C", "C", "C", "C", "C", "Si", "Si", "Si", "Si", "Si", "Si", "Si", "Si", "C", "C", "C", "C", "C", "C", "C", "C", "Si", "Si", "Si", "Si", "Si", "Si", "Si", "Si", "C", "C", "C", "C", "C", "C", "C", "C", "Si", "Si", "Si", "Si", "Si", "Si", "Si", "Si", "C", "C", "C", "C", "C", "C", "C", "C", "Si", "Si", "Si", "Si", "Si", "Si", "Si", "Si", "C", "C", "C", "C", "C", "C", "C", "C", "Ti", "Ti", "Ti", "Ti", "Se", "Se", "Se", "Se", "Se", "Se", "Ti", "Ti", "Ti", "Ti", "Ti", "Ti", "Se", "Se", "Se", "Se", "Se", "Se", "Ti", "Ti", "Ti", "Ti", "Ti", "Ti", "Se", "Se", "Se"], "cartesian_positions_angstrom": [[3.6, 8.0, -15.618], [3.728, 4.322, -15.613], [3.748, 0.952, -15.618], [1.452, 0.873, -14.294], [1.437, 4.43, -14.306], [4.887, 6.197, -14.269], [4.93, 9.75, -14.254], [1.496, 8.016, -13.494], [4.616, 2.66, -13.296], [2.77, 10.027, -12.716], [2.766, 5.976, -12.722], [2.239, 2.646, -12.667], [5.805, 4.684, -12.585], [5.846, 0.648, -12.574], [5.363, 7.947, -12.589], [4.604, 2.664, -10.559], [1.548, 7.996, -10.564], [3.045, 5.364, -10.37], [3.068, 10.61, -10.363], [1.575, 2.673, -10.342], [6.143, 5.283, -10.311], [4.663, 8.0, -10.317], [6.128, 0.03, -10.304], [3.096, 3.58, -9.782], [1.55, 0.887, -9.774], [1.512, 6.233, -9.789], [3.086, 8.85, -9.78], [4.58, 0.9, -9.77], [4.612, 6.214, -9.772], [0.001, 3.512, -9.765], [0.038, 8.899, -9.764], [3.086, 3.566, -7.884], [4.6, 0.893, -7.876], [0.004, 3.536, -7.875], [1.529, 6.224, -7.886], [1.547, 0.891, -7.861], [3.081, 8.869, -7.879], [4.613, 6.214, -7.861], [0.017, 8.89, -7.872], [1.539, 4.446, -7.259], [3.075, 1.79, -7.252], [6.15, 1.768, -7.252], [4.623, 4.44, -7.252], [3.073, 7.099, -7.255], [4.617, 9.768, -7.257], [6.15, 7.112, -7.256], [1.552, 9.771, -7.252], [3.074, 7.104, -5.354], [4.615, 9.769, -5.358], [3.076, 1.782, -5.353], [4.616, 4.44, -5.352], [0.001, 7.107, -5.353], [1.545, 9.769, -5.352], [-0.0, 1.773, -5.352], [1.539, 4.442, -5.36], [4.614, 6.216, -4.727], [0.003, 8.882, -4.727], [4.613, 0.888, -4.726], [0.002, 3.55, -4.727], [1.538, 6.216, -4.726], [3.079, 8.878, -4.725], [1.54, 0.889, -4.725], [3.076, 3.554, -4.725], [4.614, 6.215, -2.832], [0.0, 8.879, -2.832], [4.614, 0.888, -2.832], [0.0, 3.552, -2.832], [1.538, 6.215, -2.832], [3.076, 8.879, -2.832], [1.538, 0.888, -2.832], [3.076, 3.552, -2.832], [6.152, 5.327, -2.209], [1.538, 7.991, -2.209], [0.0, 0.0, -2.209], [1.538, 2.664, -2.209], [3.076, 5.327, -2.209], [4.614, 7.991, -2.209], [3.076, 10.655, -2.209], [4.614, 2.664, -2.209], [6.152, 5.327, -0.315], [1.538, 7.991, -0.315], [0.0, 0.0, -0.315], [1.538, 2.664, -0.315], [3.076, 5.327, -0.315], [4.614, 7.991, -0.315], [3.076, 10.655, -0.315], [4.614, 2.664, -0.315], [4.614, 6.215, 0.315], [0.0, 8.879, 0.315], [4.614, 0.888, 0.315], [0.0, 3.552, 0.315], [1.538, 6.215, 0.315], [3.076, 8.879, 0.315], [1.538, 0.888, 0.315], [3.076, 3.552, 0.315], [4.614, 6.215, 2.203], [0.0, 8.879, 2.203], [4.614, 0.888, 2.203], [0.0, 3.552, 2.203], [1.538, 6.215, 2.203], [3.076, 8.879, 2.203], [1.538, 0.888, 2.203], [3.076, 3.552, 2.203], [3.076, 7.103, 2.826], [4.614, 9.767, 2.826], [3.076, 1.776, 2.826], [4.614, 4.44, 2.826], [0.0, 7.103, 2.826], [1.538, 9.767, 2.826], [0.0, 1.776, 2.826], [1.538, 4.44, 2.826], [3.077, 7.1, 4.72], [4.617, 9.767, 4.723], [3.074, 1.77, 4.729], [4.615, 4.438, 4.729], [-0.001, 7.107, 4.727], [1.536, 9.766, 4.728], [-0.0, 1.776, 4.728], [1.536, 4.434, 4.721], [4.613, 6.217, 5.354], [-0.002, 8.883, 5.366], [4.618, 0.883, 5.355], [0.002, 3.55, 5.36], [1.538, 6.209, 5.338], [3.079, 8.876, 5.341], [1.531, 0.883, 5.358], [3.074, 3.547, 5.344], [1.53, 6.2, 7.221], [3.088, 8.872, 7.227], [3.075, 3.529, 7.233], [4.62, 0.888, 7.253], [4.623, 6.223, 7.249], [1.527, 0.887, 7.257], [6.143, 8.89, 7.272], [0.004, 3.552, 7.268], [1.546, 7.977, 7.808], [3.069, 10.647, 7.827], [3.077, 5.313, 7.835], [4.603, 2.658, 7.848], [-0.0, 5.343, 7.866], [1.554, 2.648, 7.876], [4.611, 7.994, 7.891], [6.15, 0.007, 7.93], [1.584, 7.942, 9.668], [3.095, -0.01, 9.702], [3.091, 5.313, 9.697], [4.685, 2.709, 9.751], [6.139, 5.247, 9.793], [1.477, 2.686, 9.8], [4.583, 8.001, 9.82], [6.123, 0.022, 9.885], [6.157, 3.543, 10.34], [3.037, 8.9, 10.378], [0.058, 8.836, 10.368], [4.546, 0.922, 10.405], [1.556, 6.192, 10.405], [4.592, 6.22, 10.436], [3.091, 3.542, 10.448], [1.594, 0.873, 10.475], [1.651, 9.512, 11.788], [3.163, 1.824, 11.729], [0.192, 7.1, 11.804], [3.081, 5.38, 12.129], [5.298, 9.013, 13.338], [5.266, 1.922, 13.382], [5.3, 5.373, 13.411], [2.151, 7.315, 13.546], [2.146, 3.655, 13.712], [2.227, 0.227, 13.822], [3.442, 5.459, 15.098], [3.523, 9.005, 15.122], [3.52, 2.025, 15.169], [5.981, 0.118, 15.038], [5.959, 7.28, 15.068], [5.948, 3.63, 15.115], [1.132, 5.463, 16.555], [1.146, 9.03, 16.557], [1.093, 1.918, 16.573], [4.2, 3.751, 16.944], [4.196, 7.238, 16.897], [4.225, 0.141, 16.885], [0.416, 3.694, 18.34], [0.423, 7.247, 18.269], [0.435, 0.164, 18.33], [2.859, 5.504, 18.424], [2.897, 9.018, 18.396], [2.894, 1.912, 18.325], [5.3, 5.552, 19.836], [5.306, 8.964, 19.83], [5.212, 1.925, 19.747]]}}, {"contact_face": "(001)", "contact_strains_percent": [2.1, -4.8], "area_angstrom2": 65.5, "formula": "C72Se30Si72Ti28", "electron_barrier_eV": 1.54, "hole_barrier_eV": 1.59, "interface_energy_J_per_m2": 2.21, "rough_electron_barrier_at_the_opposite_face_eV": 0.57, "k_mesh": [4, 4, 1], "largest_force_eV_per_angstrom": 0.115, "relaxation_settled": true, "thickest_mixed_layer_angstrom": 0.0, "contact_atoms": 58, "contact_atoms_over_3.6_angstrom_from_the_semiconductors": 44, "structure_from_the_learned_potential": {"lattice_angstrom": [[6.152, 0.0, 0.0], [0.0, 10.655, 0.0], [2.085, -2.221, 39.182]], "species": ["Se", "Se", "Se", "Ti", "Ti", "Ti", "Ti", "Ti", "Ti", "Se", "Se", "Se", "Se", "Se", "Se", "Si", "Si", "Si", "Si", "Si", "Si", "Si", "Si", "C", "C", "C", "C", "C", "C", "C", "C", "Si", "Si", "Si", "Si", "Si", "Si", "Si", "Si", "C", "C", "C", "C", "C", "C", "C", "C", "Si", "Si", "Si", "Si", "Si", "Si", "Si", "Si", "C", "C", "C", "C", "C", "C", "C", "C", "Si", "Si", "Si", "Si", "Si", "Si", "Si", "Si", "C", "C", "C", "C", "C", "C", "C", "C", "Si", "Si", "Si", "Si", "Si", "Si", "Si", "Si", "C", "C", "C", "C", "C", "C", "C", "C", "Si", "Si", "Si", "Si", "Si", "Si", "Si", "Si", "C", "C", "C", "C", "C", "C", "C", "C", "Si", "Si", "Si", "Si", "Si", "Si", "Si", "Si", "C", "C", "C", "C", "C", "C", "C", "C", "Si", "Si", "Si", "Si", "Si", "Si", "Si", "Si", "C", "C", "C", "C", "C", "C", "C", "C", "Si", "Si", "Si", "Si", "Si", "Si", "Si", "Si", "C", "C", "C", "C", "C", "C", "C", "C", "Ti", "Ti", "Ti", "Ti", "Se", "Se", "Se", "Se", "Se", "Se", "Ti", "Ti", "Ti", "Ti", "Ti", "Ti", "Se", "Se", "Se", "Se", "Se", "Se", "Ti", "Ti", "Ti", "Ti", "Ti", "Ti", "Se", "Se", "Se", "Se", "Se", "Se", "Ti", "Ti", "Ti", "Ti", "Ti", "Ti", "Se", "Se", "Se"], "cartesian_positions_angstrom": [[5.704, 2.721, -15.407], [5.805, 6.31, -15.362], [5.801, 9.764, -15.321], [4.036, 8.012, -14.605], [4.06, 4.584, -14.592], [4.09, 0.886, -14.542], [1.118, 1.005, -14.248], [1.076, 4.403, -14.212], [1.24, 8.106, -13.412], [2.598, 2.714, -13.104], [2.651, 6.07, -12.996], [2.712, 10.06, -12.935], [5.206, 7.988, -12.437], [5.538, 4.443, -12.403], [5.701, 1.021, -12.37], [1.513, 8.024, -10.599], [3.051, 5.385, -10.439], [4.695, 2.652, -10.418], [3.067, 10.616, -10.378], [1.598, 2.672, -10.416], [6.107, 5.284, -10.319], [6.103, 0.032, -10.302], [4.649, 8.004, -10.256], [3.134, 3.583, -9.858], [1.494, 6.234, -9.858], [1.547, 0.887, -9.813], [3.062, 8.852, -9.802], [4.59, 6.212, -9.756], [0.032, 8.912, -9.746], [0.059, 3.509, -9.718], [4.559, 0.894, -9.714], [1.525, 6.226, -7.908], [3.067, 8.876, -7.877], [3.095, 3.567, -7.896], [0.014, 8.895, -7.853], [1.543, 0.896, -7.864], [4.601, 6.209, -7.848], [0.022, 3.53, -7.835], [4.589, 0.89, -7.829], [1.554, 4.45, -7.282], [6.147, 7.108, -7.273], [3.06, 7.101, -7.274], [4.628, 4.433, -7.261], [3.064, 1.799, -7.258], [1.548, 9.778, -7.256], [4.607, 9.761, -7.256], [-0.002, 1.759, -7.247], [3.069, 7.104, -5.353], [4.61, 9.764, -5.346], [3.071, 1.787, -5.342], [4.616, 4.439, -5.346], [0.0, 7.104, -5.353], [1.542, 9.771, -5.343], [0.001, 1.771, -5.338], [1.546, 4.447, -5.356], [4.612, 6.218, -4.736], [0.001, 8.88, -4.733], [4.609, 0.888, -4.73], [0.006, 3.553, -4.735], [1.535, 6.217, -4.732], [3.074, 8.877, -4.728], [1.54, 0.89, -4.724], [3.077, 3.558, -4.727], [4.614, 6.215, -2.832], [0.0, 8.879, -2.832], [4.614, 0.888, -2.832], [0.0, 3.552, -2.832], [1.538, 6.215, -2.832], [3.076, 8.879, -2.832], [1.538, 0.888, -2.832], [3.076, 3.552, -2.832], [6.152, 5.327, -2.209], [1.538, 7.991, -2.209], [0.0, 0.0, -2.209], [1.538, 2.664, -2.209], [3.076, 5.327, -2.209], [4.614, 7.991, -2.209], [3.076, 10.655, -2.209], [4.614, 2.664, -2.209], [6.152, 5.327, -0.315], [1.538, 7.991, -0.315], [0.0, 0.0, -0.315], [1.538, 2.664, -0.315], [3.076, 5.327, -0.315], [4.614, 7.991, -0.315], [3.076, 10.655, -0.315], [4.614, 2.664, -0.315], [4.614, 6.215, 0.315], [0.0, 8.879, 0.315], [4.614, 0.888, 0.315], [0.0, 3.552, 0.315], [1.538, 6.215, 0.315], [3.076, 8.879, 0.315], [1.538, 0.888, 0.315], [3.076, 3.552, 0.315], [4.614, 6.215, 2.203], [0.0, 8.879, 2.203], [4.614, 0.888, 2.203], [0.0, 3.552, 2.203], [1.538, 6.215, 2.203], [3.076, 8.879, 2.203], [1.538, 0.888, 2.203], [3.076, 3.552, 2.203], [3.076, 7.103, 2.826], [4.614, 9.767, 2.826], [3.076, 1.776, 2.826], [4.614, 4.44, 2.826], [0.0, 7.103, 2.826], [1.538, 9.767, 2.826], [0.0, 1.776, 2.826], [1.538, 4.44, 2.826], [3.074, 7.102, 4.732], [4.614, 9.759, 4.73], [3.076, 1.771, 4.712], [4.616, 4.443, 4.711], [0.002, 7.104, 4.725], [1.538, 9.761, 4.724], [-0.0, 1.779, 4.722], [1.535, 4.448, 4.718], [4.62, 6.212, 5.351], [0.005, 8.878, 5.373], [4.613, 0.882, 5.354], [-0.002, 3.559, 5.352], [1.532, 6.22, 5.367], [3.071, 8.879, 5.373], [1.538, 0.883, 5.348], [3.077, 3.548, 5.322], [3.072, 3.546, 7.186], [1.538, 0.89, 7.222], [4.611, 0.882, 7.234], [4.632, 6.194, 7.24], [0.002, 3.579, 7.239], [0.014, 8.864, 7.269], [3.061, 8.868, 7.27], [1.522, 6.221, 7.271], [3.073, 5.307, 7.799], [1.539, 2.665, 7.807], [4.609, 2.66, 7.815], [4.612, 7.977, 7.84], [0.003, 0.008, 7.874], [3.069, 0.01, 7.883], [0.006, 5.329, 7.93], [1.54, 7.988, 7.944], [3.065, 5.286, 9.661], [1.545, 2.708, 9.678], [4.596, 2.698, 9.681], [4.599, 7.87, 9.708], [0.058, 0.016, 9.76], [3.018, 0.046, 9.782], [1.553, 7.964, 9.921], [0.016, 5.319, 9.934], [-0.002, 3.489, 10.354], [3.067, 3.531, 10.373], [4.547, 6.147, 10.391], [6.1, 8.885, 10.401], [3.127, 8.91, 10.41], [4.608, 0.91, 10.45], [1.532, 0.984, 10.455], [1.629, 6.174, 10.476], [4.626, 9.573, 11.62], [6.102, 2.027, 11.803], [3.134, 2.119, 12.0], [3.22, 5.888, 12.162], [4.715, 4.005, 13.094], [4.686, 7.636, 13.285], [4.701, 0.563, 13.472], [1.382, 2.252, 14.06], [1.349, 5.824, 14.049], [1.348, 9.385, 14.136], [3.001, 4.064, 14.918], [2.93, 7.568, 15.03], [2.878, 0.473, 15.183], [6.097, 4.058, 15.508], [6.109, 7.614, 15.56], [-0.029, 0.459, 15.663], [4.372, 9.349, 16.408], [4.387, 2.3, 16.358], [4.392, 5.814, 16.327], [1.705, 0.497, 17.507], [1.722, 4.055, 17.357], [1.708, 7.596, 17.425], [-0.0, 9.359, 18.156], [0.004, 2.308, 18.119], [-0.002, 5.805, 18.098], [3.092, 9.35, 18.896], [3.091, 2.315, 18.857], [3.084, 5.814, 18.841], [4.8, 0.51, 19.54], [4.825, 4.068, 19.562], [4.818, 7.57, 19.573], [1.284, 9.349, 20.643], [1.294, 2.305, 20.612], [1.289, 5.824, 20.597], [3.008, 0.493, 21.321], [3.017, 4.07, 21.324], [3.019, 7.585, 21.348], [6.104, 0.526, 21.969], [6.094, 4.119, 22.071], [6.107, 7.497, 22.081], [4.481, 9.366, 22.692], [4.426, 2.287, 22.694], [4.322, 5.821, 22.823]]}, "structure_relaxed_in_r2scan": {"lattice_angstrom": [[6.152, 0.0, 0.0], [0.0, 10.655, 0.0], [1.88, -2.176, 39.125]], "species": ["Se", "Se", "Se", "Ti", "Ti", "Ti", "Ti", "Ti", "Ti", "Se", "Se", "Se", "Se", "Se", "Se", "Si", "Si", "Si", "Si", "Si", "Si", "Si", "Si", "C", "C", "C", "C", "C", "C", "C", "C", "Si", "Si", "Si", "Si", "Si", "Si", "Si", "Si", "C", "C", "C", "C", "C", "C", "C", "C", "Si", "Si", "Si", "Si", "Si", "Si", "Si", "Si", "C", "C", "C", "C", "C", "C", "C", "C", "Si", "Si", "Si", "Si", "Si", "Si", "Si", "Si", "C", "C", "C", "C", "C", "C", "C", "C", "Si", "Si", "Si", "Si", "Si", "Si", "Si", "Si", "C", "C", "C", "C", "C", "C", "C", "C", "Si", "Si", "Si", "Si", "Si", "Si", "Si", "Si", "C", "C", "C", "C", "C", "C", "C", "C", "Si", "Si", "Si", "Si", "Si", "Si", "Si", "Si", "C", "C", "C", "C", "C", "C", "C", "C", "Si", "Si", "Si", "Si", "Si", "Si", "Si", "Si", "C", "C", "C", "C", "C", "C", "C", "C", "Si", "Si", "Si", "Si", "Si", "Si", "Si", "Si", "C", "C", "C", "C", "C", "C", "C", "C", "Ti", "Ti", "Ti", "Ti", "Se", "Se", "Se", "Se", "Se", "Se", "Ti", "Ti", "Ti", "Ti", "Ti", "Ti", "Se", "Se", "Se", "Se", "Se", "Se", "Ti", "Ti", "Ti", "Ti", "Ti", "Ti", "Se", "Se", "Se", "Se", "Se", "Se", "Ti", "Ti", "Ti", "Ti", "Ti", "Ti", "Se", "Se", "Se"], "cartesian_positions_angstrom": [[5.936, 2.681, -15.439], [6.032, 6.245, -15.37], [6.04, 9.715, -15.338], [4.251, 7.968, -14.645], [4.276, 4.522, -14.603], [4.333, 0.839, -14.555], [1.37, 1.003, -14.272], [1.298, 4.259, -14.124], [1.314, 8.074, -13.381], [2.981, 2.638, -13.152], [2.757, 6.035, -12.949], [2.842, 10.016, -12.936], [5.299, 7.996, -12.442], [5.695, 4.505, -12.458], [5.898, 1.019, -12.421], [1.501, 8.019, -10.576], [3.028, 5.373, -10.414], [4.612, 2.677, -10.452], [3.056, 10.623, -10.375], [1.501, 2.7, -10.412], [6.09, 5.277, -10.329], [6.111, 0.043, -10.334], [4.643, 8.01, -10.267], [3.064, 3.586, -9.835], [1.48, 6.232, -9.845], [1.537, 0.894, -9.792], [3.056, 8.86, -9.802], [4.574, 6.22, -9.76], [0.016, 8.919, -9.739], [-0.029, 3.529, -9.694], [4.557, 0.897, -9.75], [1.51, 6.222, -7.907], [3.058, 8.881, -7.884], [3.062, 3.568, -7.911], [0.003, 8.901, -7.859], [1.535, 0.901, -7.88], [4.586, 6.211, -7.854], [-0.017, 3.537, -7.845], [4.58, 0.895, -7.864], [1.525, 4.453, -7.261], [6.133, 7.113, -7.264], [3.047, 7.107, -7.266], [4.595, 4.444, -7.241], [3.057, 1.799, -7.256], [1.538, 9.78, -7.246], [4.597, 9.769, -7.249], [-0.015, 1.763, -7.247], [3.061, 7.106, -5.358], [4.604, 9.769, -5.353], [3.065, 1.788, -5.355], [4.601, 4.443, -5.351], [-0.008, 7.106, -5.357], [1.536, 9.773, -5.35], [-0.008, 1.772, -5.35], [1.532, 4.447, -5.361], [4.604, 6.221, -4.728], [-0.005, 8.882, -4.728], [4.603, 0.89, -4.725], [-0.007, 3.552, -4.729], [1.528, 6.218, -4.726], [3.07, 8.879, -4.724], [1.534, 0.89, -4.722], [3.067, 3.557, -4.721], [4.614, 6.215, -2.832], [0.0, 8.879, -2.832], [4.614, 0.888, -2.832], [0.0, 3.552, -2.832], [1.538, 6.215, -2.832], [3.076, 8.879, -2.832], [1.538, 0.888, -2.832], [3.076, 3.552, -2.832], [6.152, 5.327, -2.209], [1.538, 7.991, -2.209], [0.0, 0.0, -2.209], [1.538, 2.664, -2.209], [3.076, 5.327, -2.209], [4.614, 7.991, -2.209], [3.076, 10.655, -2.209], [4.614, 2.664, -2.209], [6.152, 5.327, -0.315], [1.538, 7.991, -0.315], [0.0, 0.0, -0.315], [1.538, 2.664, -0.315], [3.076, 5.327, -0.315], [4.614, 7.991, -0.315], [3.076, 10.655, -0.315], [4.614, 2.664, -0.315], [4.614, 6.215, 0.315], [0.0, 8.879, 0.315], [4.614, 0.888, 0.315], [0.0, 3.552, 0.315], [1.538, 6.215, 0.315], [3.076, 8.879, 0.315], [1.538, 0.888, 0.315], [3.076, 3.552, 0.315], [4.614, 6.215, 2.203], [0.0, 8.879, 2.203], [4.614, 0.888, 2.203], [0.0, 3.552, 2.203], [1.538, 6.215, 2.203], [3.076, 8.879, 2.203], [1.538, 0.888, 2.203], [3.076, 3.552, 2.203], [3.076, 7.103, 2.826], [4.614, 9.767, 2.826], [3.076, 1.776, 2.826], [4.614, 4.44, 2.826], [0.0, 7.103, 2.826], [1.538, 9.767, 2.826], [0.0, 1.776, 2.826], [1.538, 4.44, 2.826], [3.075, 7.1, 4.736], [4.614, 9.758, 4.734], [3.076, 1.771, 4.717], [4.616, 4.442, 4.718], [0.002, 7.102, 4.729], [1.537, 9.759, 4.726], [-0.001, 1.778, 4.726], [1.535, 4.447, 4.724], [4.619, 6.21, 5.351], [0.004, 8.876, 5.367], [4.613, 0.881, 5.352], [-0.002, 3.556, 5.35], [1.533, 6.219, 5.365], [3.071, 8.877, 5.368], [1.538, 0.881, 5.343], [3.076, 3.545, 5.324], [3.072, 3.549, 7.2], [1.538, 0.889, 7.227], [4.612, 0.884, 7.242], [4.629, 6.191, 7.251], [0.003, 3.576, 7.248], [0.014, 8.863, 7.273], [3.062, 8.866, 7.274], [1.525, 6.215, 7.279], [3.073, 5.303, 7.81], [1.539, 2.659, 7.812], [4.609, 2.658, 7.826], [4.612, 7.978, 7.841], [0.003, 0.006, 7.869], [3.07, 0.007, 7.876], [0.007, 5.324, 7.927], [1.539, 7.988, 7.94], [3.076, 5.3, 9.688], [1.554, 2.704, 9.692], [4.604, 2.723, 9.7], [4.6, 7.866, 9.716], [0.063, 0.023, 9.758], [3.014, 0.042, 9.773], [1.555, 7.963, 9.921], [0.02, 5.334, 9.938], [0.012, 3.499, 10.35], [3.067, 3.533, 10.366], [4.553, 6.153, 10.387], [6.098, 8.887, 10.397], [3.132, 8.909, 10.403], [4.613, 0.904, 10.424], [1.535, 0.967, 10.443], [1.632, 6.182, 10.48], [4.627, 9.609, 11.566], [6.113, 2.06, 11.805], [3.201, 2.108, 11.982], [3.211, 5.877, 12.237], [4.726, 4.01, 13.103], [4.671, 7.658, 13.26], [4.722, 0.556, 13.473], [1.413, 2.285, 14.025], [1.323, 5.827, 14.056], [1.372, 9.382, 14.215], [2.996, 4.113, 14.896], [2.936, 7.512, 15.016], [2.881, 0.518, 15.161], [6.111, 4.086, 15.565], [6.103, 7.61, 15.591], [-0.036, 0.442, 15.696], [4.358, 9.347, 16.415], [4.397, 2.304, 16.342], [4.391, 5.82, 16.321], [1.732, 0.496, 17.494], [1.751, 4.049, 17.36], [1.717, 7.593, 17.426], [0.006, 9.37, 18.128], [0.019, 2.296, 18.089], [0.006, 5.799, 18.059], [3.106, 9.365, 18.89], [3.104, 2.283, 18.852], [3.094, 5.815, 18.848], [4.827, 0.51, 19.525], [4.83, 4.056, 19.527], [4.825, 7.571, 19.541], [1.29, 9.352, 20.606], [1.304, 2.3, 20.579], [1.29, 5.817, 20.569], [3.01, 0.49, 21.256], [3.022, 4.077, 21.263], [3.022, 7.579, 21.288], [6.086, 0.555, 21.962], [6.089, 4.107, 22.041], [6.117, 7.483, 22.054], [4.49, 9.354, 22.623], [4.391, 2.295, 22.682], [4.332, 5.816, 22.77]]}}], "notes_on_the_results": {"notes": ["the search could add or remove atoms at the chemical potentials given, as if from a reservoir, and the interface energy includes what that gained; had the two crystals been their only source, with pure elements left over, the same cells would give 2.37 J/m², or less if those elements reacted in turn"]}, "run_times": ["structure search with the learned potential PET-MAD, 2 runs (190 to 202 atoms): 1,272 to 1,335 s each on 16 vCPUs (AMD EPYC).", "r²SCAN relaxation in our DFT code, 2 runs (190 to 202 atoms): 338 to 722 s each on 16 vCPUs (AMD EPYC, Intel Xeon).", "r²SCAN single point in our DFT code (190 atoms): 620 s on 16 vCPUs (AMD EPYC).", "r²SCAN single point in our DFT code (202 atoms): 228 s on 16 vCPUs (AMD EPYC)."]}